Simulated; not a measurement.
{"formula": "LaNiRhSi2", "space_group": "I-4m2", "property": "magnetic ground state among collinear orders", "method": {"name": "r²SCAN", "program": "dft", "known_error": "On metals of V to Ni other than oxides and halides in our tests, it told rightly whether a magnet has a net moment or is an antiferromagnet in 82 of 96, made strong magnets' net moments 14% too large on average, and gave moments to 13 of 22 that have no magnetic order. Its competing phases and elements may have used any of our builds. Put on one zero, their energies agreed within 0.13 meV per atom in nine of ten, but about one magnetic run in fifty ended in another state."}, "notes": ["The moments are spins alone, and a site's is that within a sphere whose radius is about 0.4 of its atom's shortest bond.", "The polarisation is averaged over about 0.1 eV.", "Moments that are too large can reverse the polarisation's sign, as they do in iron.", "In our tests r²SCAN made most magnetic metals' net moments too large, a few by over half. A weak moment can be several times too large, and even a large one may not be real."], "caution": "Some of these results are doubtful; see the notes after them.", "structure": {"cell": {"a": 4.104, "c": 10.109}, "sites": [["La", "2a", 0, 0, 0], ["Ni", "2c", 0, 0.5, 0.25], ["Rh", "2d", 0, 0.5, 0.75], ["Si", "4e", 0, 0, 0.3702]], "relaxed_in": "r²SCAN", "starting_structure": "a calculated one from the Open Quantum Materials Database"}, "values": {"magnetic_order": "ferromagnetic", "kind_of_order_is_decided_in_this_method": true, "net_moment_μB_per_formula_unit": 0.92, "magnetisation_T": 0.13, "site_moments_μB": {"La": 0.04, "Ni": 0.49, "Rh": 0.28}, "spin_polarisation_at_fermi_level_percent": 6, "list_of_orders": [{"order": "parallel spins", "energy_meV_per_magnetic_atom": 0}, {"order": "spins opposed in none of the Ni–Ni pairs at 4.10 Å and all of the Ni–Rh pairs at 5.05 Å", "energy_meV_per_magnetic_atom": 4.7}, {"order": "spins opposed in all of the Ni–Ni pairs at 4.10 Å (no moment on Rh)", "energy_meV_per_magnetic_atom": 12.6}]}, "ground_state": {"method": "r²SCAN", "program": "dft", "energy_above_hull_meV_per_atom": 66}, "notes_on_the_results": {"notes": ["By their coarse meshes of k-points, the list's energies can be several meV off.", "The crystal lies 66 meV per atom above another structure of this formula, one built by analogy with a form of LaNiRhSn₂, in space group P4/nmm.", "DFT often gives a metal weak moments that the real one lacks, so this one's may not be real.", "This is the lowest state found from 11 collinear starts. The list's distances and energies, per Ni or Rh atom, are from rougher runs with fewer k-points, on the structure relaxed from parallel spins. With the two compared states relaxed and with the full k-points, the best other state lies 4.5 meV per Ni or Rh atom higher. The list leaves out further states, from +14.5 up."]}}